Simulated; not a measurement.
{"formula": "SnO", "space_group": "Pbcm", "property": "one free layer's structure and bands, and the energy to peel it off the crystal", "method": {"name": "r²SCAN+rVV10, with HSE06 for the gap that is marked so", "program": "dft", "known_error": "In our tests its exfoliation energies lay within the wide scatter of measurements for three crystals and 35% under the one measurement for a fourth, the gaps of 11 monolayers were on average a fifth narrower than tunnelling spectra give on a substrate (which itself narrows them), and the ionisation energies of three dichalcogenides were within 0.15 eV of the usual values on a substrate, so that with the narrow gaps their affinities came out 0.4 to 0.6 eV too large, while wide-gap BN's ionisation energy was 1.5 eV too small. Those tests were all without HSE06."}, "notes": ["The layer's other figures leave out spin–orbit coupling.", "The layer was relaxed with about 14 Å of vacuum between its images, keeping its symmetry, and wasn't tested for distortions or unstable vibrations. Its cell is converged to about 0.3% by its stress, with any steps made between relaxations in fixed cells.", "The space group and the ground state are the bulk crystal's, as are the sizes of the errors in the later notes, though their warnings about the method hold for the layer too.", "The remaining notes are on the crystal's structure and ground state.", "The gap in r²SCAN+rVV10 is typically 20 to 30% too narrow, by our tests."], "caution": "Some of these results are doubtful; see the notes after them.", "structure": {"free_layer": {"layer_group_in_its_standard_setting": "pbma", "cell": {"a": 4.399, "b": 5.569, "gamma": 90.0}, "columns": ["element", "x", "y", "height_Å"], "atoms": [["Sn", 0.25, 0.0221, -1.323], ["Sn", 0.75, 0.4779, -1.323], ["Sn", 0.25, 0.5221, 1.323], ["Sn", 0.75, 0.9779, 1.323], ["O", 0.25, 0.3927, -0.662], ["O", 0.75, 0.1073, -0.662], ["O", 0.25, 0.8927, 0.662], ["O", 0.75, 0.6073, 0.662]], "relaxed_in": "r²SCAN+rVV10"}, "bulk_crystal": {"cell": {"a": 5.86, "b": 5.486, "c": 4.41}, "sites": [["Sn", "4d", 0.2262, 0.0174, 0.25], ["O", "4d", 0.1175, 0.3929, 0.25]], "relaxed_in": "r²SCAN+rVV10", "starting_structure": "a calculated one from the Open Quantum Materials Database"}}, "values": {"exfoliation_energy_meV_per_Å2": 24.9, "exfoliation_energy_meV_per_atom": 75, "layer_band_gap_eV": 2.42, "layer_gap_is_direct": true, "layer_valence_top_at": "Γ", "layer_conduction_bottom_at": "Γ", "layer_band_gap_hse06_eV": 2.96, "layer_band_gap_with_spin_orbit_eV": 2.41, "layer_ionisation_energy_eV": 5.32, "layer_electron_affinity_eV": 2.9, "layer_magnetic_order": "none", "layer_thickness_between_outermost_nuclei_Å": 2.65, "layer_strain_when_freed_percent": {"least": -0.2, "greatest": 1.5}, "layer_spacing_in_the_crystal_Å": 5.86, "shortest_contact_between_layers_Å": 3.9}, "ground_state": {"method": "r²SCAN+rVV10", "program": "dft", "energy_above_hull_meV_per_atom": 90, "magnetic_order": "none"}, "notes_on_the_results": {"notes": ["Where the edges lie is less sure than the gap, since other valleys may come close.", "In HSE06, by the DFT code, at the same positions and without spin–orbit coupling, the layer's gap is 2.96 eV, direct or nearly so. The crystal's gap in HSE06 is 2.31 eV.", "In the DFT code's r²SCAN+rVV10, the layer's gap is 2.41 eV with spin–orbit coupling and 2.42 eV without.", "The shortest contact between the crystal's layers is Sn–Sn, which may be partly a chemical bond, unlike those in the van der Waals crystals of our tests.", "The remaining notes are on the crystal's structure and ground state.", "Another structure of this formula, a measured one (COD 1100021) in space group P4/nmm, lies 51 meV per atom below the crystal."]}, "run_times": {"this_property": ["r²SCAN+rVV10 single point, 9 runs (8 atoms): from 5 s (5×5×5 k-mesh) to 11 s (16 k-points, cell with vacuum) on 4 vCPUs (AMD EPYC), summing to 67 s.", "r²SCAN+rVV10 relaxation in a fixed cell, 4 runs (8 atoms, 25 k-points, cell with vacuum, 4 steps): 11 to 13 s each on 4 vCPUs (AMD EPYC), summing to 46 s.", "r²SCAN+rVV10 single point with band energies, 2 runs (8 atoms, 24 k-points, bands at 57 k-points, cell with vacuum): 8 to 9 s each on 16 vCPUs.", "r²SCAN+rVV10 single point with band energies, 2 runs (8 atoms, 24 k-points, cell with vacuum): 15 s (bands at 15 k-points) and 15 s (bands at 20 k-points) on 4 vCPUs (AMD EPYC).", "HSE06 single point with band energies, 2 runs (8 atoms): 13 s (90 k-points, bands at 3 k-points) and 15 s (24 k-points, bands at 1 k-point) on 16 vCPUs.", "r²SCAN+rVV10+SOC single point with band energies (8 atoms, 16 k-points, bands at 14 k-points, cell with vacuum): 11 s on 16 vCPUs (AMD EPYC).", "Together these used 24 vCPU-minutes."]}}